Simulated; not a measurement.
{"property": "XPS core-level shifts at a defect", "host": "silicon", "formula": "Si", "space_group": "Fd-3m", "defect": "Pt on a site of Si next to Te on a site of Si", "symbol": "Pt_Si–Te_Si(+2)", "charge": 2, "series": ["Core-level shifts of Te in silicon", "Core-level shifts of the host's atoms around a guest on a site of Si next to Te on a site of Si in silicon"], "method": "Every value is calculated by DFT, and not measured, in the plane-wave PAW program VASP 6.6.1. The cell has 216 sites, on a lattice from r²SCAN in our DFT code, with one mean-value k-point, a cutoff of 320 eV and the PAW files Pt, Si_GW and Te_GW. The start is the lowest state of this charge in an earlier search of many sites, shapes and spins, in r²SCAN and HSE06. Its relaxation is in the meta-GGA r²SCAN, as a closed shell. That state's bonds, charges and core levels are used to choose at most three atoms, within 5.5 Å of the defect. On that structure, r²SCAN, the screened hybrid HSE06 and the GGA PBEsol give each one's binding energy as the difference of two total energies (ΔSCF), without and with a whole core hole. Its electron leaves the cell, the valence electrons relax, and the atoms and the other core electrons are held. The hole has no spin, and there is no spin–orbit coupling. Such an energy holds a constant of the PAW file, so only its shift is given, from a reference in the same supercell. Our own code aligns each cell with the perfect one by its far atoms' core levels, and takes out the potential of a charged defect's images, as Kumagai and Oba's point charges (Phys. Rev. B 89, 195205) in the crystal's calculated static permittivity. The warm-ups start from neutral atoms' density, which in a charged cell draws a harmless warning from VASP's mixer (BRMIX).", "definitions": "A positive shift is to a higher binding energy. It's that between two peaks of one sample, with one Fermi level, in the limit of few defects. A defect that moves the Fermi level also moves all the peaks together, which isn't counted. A charged defect's own potential is counted, with no screening by free carriers or by a nearby defect of the other sign. The initial-state part is from the Kohn–Sham core level in the ground state, and the screening part is the rest, which is negative where the electrons screen the hole better than at the reference. The final state is the one that an SCF with a closed shell reached, and there are no satellites, widths or intensities. Few atoms lie beside a dilute defect, so a shift doesn't show that its peak could be seen. A small v is a vacancy.", "lab_check": "This method missed its lab check, whose mark was a mean miss of 25%. On 36 shifts of a host's atom with one or two known bonds changed, r²SCAN's mean miss was 0.63 eV, or 56% of the measured shifts' mean size (59% in HSE06 and 52% in PBEsol). Of the 34 that were measured at 0.3 eV or more, it gave 33 the right sign and 1 almost no shift, but it gave the smaller shift of Si–H in silicon the wrong sign. All are lines of O, C, Si, Ge or As, so no metal's line was checked, and none was measured at a lone defect in a bulk crystal. They are of the same bond at a surface, at an interface or in a film, where its strain, screening and charge differ. Our shift was too large in 13 of the 14 where our defect was charged (mostly O–H), and too small in 15 of the 22 where it was neutral. On 6 shifts between two forms of a guest, mostly in heavily doped or implanted samples, r²SCAN's mean miss was 2.55 eV (89%), with every sign right. Most of that miss is from two shifts in SiO₂ between forms of opposite charge, which it made about 2.5 times too large.", "known_error": "In our tests in r²SCAN, a cell about twice as large moved 35 shifts at 16 charged defects by a mean 0.02 eV (1.5% of their mean size) and at most 0.08, and 12 shifts at 6 neutral ones by a mean 0.04 eV (6%) and at most 0.15, at a deep defect in silicon. A cutoff of 600 eV with harder PAW files for the light elements moved 20 shifts by a mean 0.01 eV (0.7%). Like atoms' core levels in the perfect cells differ by up to 0.04 eV, and mostly by under 0.01, so a shift of under 0.1 eV means little. Searching 61 defects again, with three times the random moves, found a lower state at 7 of their 183 stable charges (4%).", "notes": ["Of the reference Pt_Si(0): In the search for starts, another spin was too close to this closed shell to tell which is lower.", "With one k-point, atoms that should be alike beside a deep defect in silicon can differ in their places and shifts, and the most shifted of them is the one given. ", "In our tests on a few gas molecules, the frozen core of this PAW file for Si made Si 2p shifts about 10% larger than all-electron ΔSCF's in PySCF with bonds to F or Cl, and about 20% with bonds to O."], "lines": [{"line": "Pt 4f", "atom": "Pt1", "which": "the defect's own Pt", "neighbours_in_r²SCAN": "3 Si at 2.32 to 2.34 Å and 1 Te at 2.59 Å", "against": "the line of Pt_Si(0) in the same crystal", "no_value": {"r²SCAN": "With the core hole, the far atoms feel about half of the usual charge or less, by a rough test of ours. So unless a filled defect level is only polarised, the valence band may have given the defect much of an electron, leaving a hole spread over the cell, whose energy this cell can't give."}}, {"line": "Te 3d", "atom": "Te2", "which": "the defect's own Te", "neighbours_in_r²SCAN": "3 Si at 2.57 to 2.59 Å and 1 Pt at 2.59 Å", "against": "the line of Te_Si(+2) in the same crystal", "shift_eV": {"r²SCAN": -0.54, "HSE06": -0.52, "PBEsol": -0.49}, "agreement_between_methods": "The three methods agree on the sign. They span 0.05 eV, or 10% of their mean size.", "parts_in_r²SCAN_eV": {"initial_state": -0.57, "screening": 0.03}, "alignment_and_images_included_in_r²SCAN_eV": -0.02, "reference_sites_in_r²SCAN": [{"neighbours": "4 Si at 2.62 Å"}]}, {"line": "Si 2p", "atom": "Si8", "which": "the Si whose bonds the defect changes most, or one of several such, which is on or near a site of its own, 2.6 Å from the nearest part of the defect", "neighbours_in_r²SCAN": "3 Si at 2.33 to 2.35 Å and 1 Te at 2.59 Å", "against": "the line of Si in the perfect crystal", "shift_eV": {"r²SCAN": 1.09, "HSE06": 1.18, "PBEsol": 0.99}, "agreement_between_methods": "The three methods agree on the sign. They span 0.19 eV, or 17% of their mean size.", "parts_in_r²SCAN_eV": {"initial_state": 1.16, "screening": -0.07}, "alignment_and_images_included_in_r²SCAN_eV": 0.44, "reference_sites_in_r²SCAN": [{"neighbours": "4 Si at 2.36 Å"}]}], "structure_in_r²SCAN": {"shape": "One Pt lies on a 4-fold site of Si, with 3 Si at 2.32 to 2.34 Å and 1 Te at 2.59 Å. One Te lies on a 4-fold site of Si, with 3 Si at 2.57 to 2.59 Å and 1 Pt at 2.59 Å. Those two atoms are 2.59 Å apart.", "largest_force_eV_per_Å": 0.04, "triplet_above_the_closed_shell_at_this_structure_and_k_point_eV": 0.5, "nearest_and_most_shifted_atoms": {"columns": "atom, x, y and z (Å from the defect's middle), and initial-state shift (eV; Pt 4f, Si 2p and Te 3d) from its own site in the perfect crystal, or for one of the defect's own atoms from its reference", "rows": ["Pt1 -0.764 0.715 0.764 +0.40", "Te2 0.764 -0.715 -0.764 -0.57", "Si3 -2.184 -0.449 2.184 +0.76", "Si4 0.461 2.129 2.168 +0.83", "Si5 -2.167 2.129 -0.461 +0.83", "Si6 2.184 0.885 -2.184 +1.13", "Si7 -0.877 -2.162 -2.151 +1.16", "Si8 2.151 -2.162 0.877 +1.16", "Si9 3.418 -0.646 -3.418 +0.48", "Si10 -3.463 -1.900 0.772 +0.59", "Si11 -0.772 -1.900 3.464 +0.59", "Si12 0.637 -3.414 -3.402 +0.51", "Si13 3.402 -3.414 -0.637 +0.51", "Si14 -3.467 0.744 -1.902 +0.60", "Si15 1.902 0.744 3.468 +0.60", "Si16 1.893 3.437 0.769 +0.58", "Si17 -2.144 -3.337 -0.563 +0.60", "Si18 0.563 -3.337 2.144 +0.60"]}, "references": {"Pt_Si(0)": "One Pt lies on a 4-fold site of Si, with 4 Si at 2.33 to 2.35 Å.", "Te_Si(+2)": "One Te lies on a 4-fold site of Si, with 4 Si at 2.62 Å."}, "primitive_cell_Å": ["0.0000 2.7221 -2.7221", "-2.7221 -2.7221 0.0000", "0.0000 2.7221 2.7221"], "supercell_matrix": [[-3, -6, -3], [-3, 0, 3], [-3, 0, -3]], "nearest_image_Å": 16.3}, "run_times": ["r²SCAN relaxation in VASP, with core levels and a triplet's single point, 3 runs (216 atoms): 677 to 792 s each on 16 vCPUs (AMD EPYC, Intel Xeon).", "r²SCAN relaxation of the perfect cell in VASP, with core levels and Bader charges (216 atoms): 466 s on 16 vCPUs (AMD EPYC).", "r²SCAN single point in VASP, and its Bader charges in critic2 (216 atoms): 447 s on 16 vCPUs (Intel Xeon).", "r²SCAN single points without a core hole and with each, in VASP, from a semilocal warm-up, 4 runs (216 atoms): 386 to 1,265 s each on 16 vCPUs (AMD EPYC, Intel Xeon).", "HSE06 single point without a core hole, in VASP, from a semilocal warm-up, 3 runs (216 atoms): 758 to 1,354 s each on 16 vCPUs (AMD EPYC, Intel Xeon).", "HSE06 single point with a core hole, in VASP, from a semilocal warm-up, 4 runs (216 atoms): 870 to 1,255 s each on 16 vCPUs (AMD EPYC).", "PBEsol single points without a core hole and with each, in VASP, from a semilocal warm-up, 3 runs (216 atoms): 297 to 781 s each on 16 vCPUs (AMD EPYC, Intel Xeon).", "PBEsol single point without a core hole, in VASP, from a semilocal warm-up (216 atoms): 156 s on 16 vCPUs (AMD EPYC)."]}